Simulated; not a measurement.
{"formula": "YPt2B", "space_group": "P6_222", "property": "surface energy and work function", "of": {"face": "(1 0 -1 0)", "terminations": ["2 Pt, with YB at 0.70 Å beneath it as cut", "Pt, with Y2B2 at 0.90 Å beneath it as cut"]}, "method": {"name": "r²SCAN on a slab", "program": "dft", "known_error": "In our r²SCAN tests, work functions were 0.2 eV too low on average and up to 0.7 (37 faces of 16 crystals), and five elements' mean surface energies within 21% of measurement; compounds' are untested."}, "notes": ["The surface stress is rough: in our test on one face of a metal, it went from 0.8 to 1.9 N/m with the mesh and the thickness.", "The cut breaks 26.0 Y–Pt (3.01 to 3.20 Å), 9.4 Y–B (2.97 Å), 7.1 Pt–Pt (2.81 to 3.00 Å) and 4.7 Pt–B (2.08 Å) bonds per nm², for the two new faces together.", "The slab's two sides differ, so its energy and stress are their means, and any pair of numbers is in the order of the terminations.", "The slab is bare and stoichiometric. A learned potential (PET-OMat) chose its cut and starting positions, from which r²SCAN relaxed it, with its middle held. A reconstruction may have been missed, and no other thickness was tried.", "The values leave out spin–orbit coupling."], "values": {"mean_surface_energy_J_per_m2": 1.88, "work_function_eV": [4.43, 3.38], "mean_tensile_surface_stress_averaged_over_directions_N_per_m": 0.9, "outer_atoms_move_out_from_slab_middle_A": [{"Pt": -0.33}, {"Pt": -0.33}]}, "structure": {"cell": {"a": 5.322, "c": 7.963}, "sites": [["Y", "3c", 0.5, 0, 0], ["Pt", "6i", 0.1525, 0.305, 0], ["B", "3d", 0.5, 0, 0.5]], "relaxed_in": "r²SCAN", "starting_structure": "a calculated one from the Materials Project", "slab": {"atoms": 36, "thickness_A": 13.8, "surface_cell": {"a": 5.32, "b": 7.96, "gamma": 90.0}}}, "ground_state": {"method": "r²SCAN", "program": "dft", "energy_above_hull_meV_per_atom": 0, "magnetic_order": "none"}, "notes_on_the_results": {"notes": ["Another cut of this face gives 1.83 J/m², as the mean of its two sides.", "Another cut of this face gives 1.95 J/m²."]}, "run_times": {"this_property": ["The learned potential PET-OMat, first guess at the structure, which DFT may not use (12 atoms): 8 s on 4 vCPUs (AMD EPYC).", "The learned potential PET-OMat, screening and relaxations of candidate slabs, 4 runs (at most 112 atoms): from 44 s (1 face) to 2.4 min (13 faces) on 16 vCPUs, summing to 5.8 min.", "r²SCAN relaxation in a fixed cell, 5 runs (cell with vacuum): from 66 s (36 atoms, 28 k-points, 5 steps) to 2.7 min (72 atoms, 16 k-points, 7 steps) on 16 vCPUs, summing to 9.7 min.", "r²SCAN single point, 7 runs: from 21 s (12 atoms, 1,089 k-points) to 7.9 min (72 atoms, 42 k-points, cell with vacuum) on 16 vCPUs, summing to 20 min.", "r²SCAN single point (12 atoms, 1,122 k-points): 5.2 min on 4 vCPUs (Intel Xeon Platinum 8488C).", "r²SCAN relaxation in a fixed cell, 2 runs (cell with vacuum, 5 steps): 82 s (48 atoms, 28 k-points) and 3.5 min (72 atoms, 14 k-points) on 16 vCPUs (AMD EPYC).", "r²SCAN single point, 2 runs: 7 s (72 atoms, 33 k-points, cell with vacuum) and 8 s (24 atoms, 561 k-points) on one H100 GPU.", "r²SCAN single point, 3 runs: from 3.6 min (48 atoms, 66 k-points, cell with vacuum) to 6.2 min (24 atoms, 594 k-points) on 4 vCPUs, summing to 14 min.", "r²SCAN single point (12 atoms, 1,155 k-points): 71 s on 16 vCPUs (Intel Xeon).", "Together these used 12 vCPU-hours and 15 s of an H100.", "These runs were for 7 cuts of its faces together."]}}